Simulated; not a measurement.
{"property": "hyperfine couplings of a paramagnetic defect, as ESR and ENDOR would see them", "host": "β-Ga₂O₃", "formula": "Ga2O3", "defect": "In on a site of Ga next to an interstitial O", "symbol": "In_Ga–O_i", "charge": -1, "spin_S": "1/2", "lies_on": "site 2 of Ga's 2 kinds (6 O at a mean 2.00 Å in the crystal)", "method": "Every coupling is calculated by DFT, and not measured, in the plane-wave PAW program VASP 6.6.1 (a patched build), with the tensors as in Szász, Hornos, Marsman and Gali (Phys. Rev. B 88, 075202). Each is under its method's name: the screened hybrid HSE06; DD-PBE0, an unscreened hybrid with a share of 1/ε∞ = 0.265 of exact exchange (with ε∞ from r²SCAN in our DFT code); the meta-GGA r²SCAN; or the GGA PBEsol. With less exact exchange a trapped carrier tends to spread further. The cell has 170 sites, on r²SCAN's lattice from our DFT code, with the Γ point alone, a cutoff of 405 eV and the PAW files Ga_d_GW, In_d and O. The starting structure and the spin came from an earlier search over sites, shapes and spins, in r²SCAN and HSE06 in our DFT code. HSE06 relaxed it at that spin, aiming at forces under 0.05 eV/Å. Each method was then made self-consistent at that one structure and spin, from HSE06's orbitals. The contact term includes VASP's perturbative term for the core's polarisation at O, which VASP finds with a GGA's potential in every method. It leaves out the frozen core's polarisation at Ga and In. The calculation is scalar-relativistic, with no spin–orbit coupling, and so has no g shift and no orbital term. It has no vibrations either. Nuclear spins, moments and abundances are from EasySpin's table, after Stone (IAEA INDC(NDS)-0658 and 0650).", "lab_check": "For nuclei other than transition-metal guests' own, the method passed its check against 73 measured couplings of 45 centres: HSE06's median error in a coupling's size was 7%, with 65 within 30%. DD-PBE0's was 7%, r²SCAN's 10% and PBEsol's 19%. HSE06's median error in 16 measured quadrupole couplings' sizes was 8%, and 58 of 71 centres had the point group of their source's model. Signs weren't checked, and many of the measured values were read from abstracts or from others' tables. Another 8 measured centres have no finished calculation.", "known_error": "In tests in HSE06 on a few centres, the largest coupling of the atom with the most spin changed by up to 7% in a cell twice as large (5 centres, in SiC, AlN, Si₃N₄ and HfO₂), by up to 3% with a higher cutoff and finer grids (9 centres), and by under 1% when relaxed further (10). In the first two of those tests, weaker couplings changed by up to 11% and 6%. All of those were at the Γ point. For five more centres in smaller cells of InGaZnO₄, In₂O₃ and ZnO, three of them at a mean-value point, the higher cutoff and finer grids changed none by over 4%. In narrower gaps the spin reaches further, and the errors are larger: for Se⁺ in Si, in PBEsol, 512 sites on a mesh changed the nearest Si's coupling by about 20%, and a weaker one by over a factor of two. Each PAW file was tested on a few small radicals or free ions, against all-electron X2C in PySCF in the same functional, with the coupling's operator by our own code. Each isotope below has VASP's error in a for the worst test with s-like spin, and for the worst with pure p or d spin, whose a comes from polarisation alone, where there was such a test. Those errors are percentages of the all-electron HSE06 value, and a positive one lies on the side away from zero. With p or d spin, much of r²SCAN's and PBEsol's difference from HSE06 in a is this error in the core's treatment, so b and the atoms' spins compare the functionals more fairly. The field gradients weren't tested in that way. Quadrupole couplings of B, Zn, Ga, Ge and In may be somewhat off. Searching 61 defects again, with three times the random moves, found a lower state at 7 of their 183 stable charges (4%).", "definitions": "Couplings are for H = S·A·I, with the state's whole spin S, and include the sign of the isotope's magnetic moment. The isotropic part a is the contact term. The axial part b is half of the dipolar principal value of largest size, so an axial tensor has a + 2b along its axis and a − b across it. At g = 2, 28.0 MHz splits a line by 1 mT. Vzz is the electric field gradient's principal value of largest size, and η is |Vxx − Vyy|/|Vzz|. In the methods other than HSE06, b and Vzz are from the principal values whose axes lie nearest to HSE06's. An atom's spin is the net spin, in electrons, of all the space that is nearer to it than to any other atom, so a vacancy's is shared among its neighbours. The parts by angular momentum are those within its PAW sphere, which misses much of a diffuse orbital and can take in some of a neighbour's. Places are in Å from the defect's middle. They and the axes are in the Cartesian frame of the primitive cell below. A small v is a vacancy.", "notes": ["In the search this charge was never the lowest, at any Fermi level in the gap, so it would be seen only out of equilibrium, as after light or irradiation."], "structure_in_HSE06": {"in_words": "One O lies between the sites, with 2 Ga at 2.02 to 2.10 Å, 2 O at 2.15 to 2.16 Å and 1 In at 2.29 Å. One In lies on a 6-fold site of Ga, with 7 O at 2.10 to 2.29 Å. Those two atoms are 2.29 Å apart.", "atoms_as_element_x_y_z_spin": ["O 0.72 -0.39 -0.80 0.67", "In -0.72 0.39 0.80 -0.01", "Ga -0.73 -1.11 -2.03 -0.01", "O -2.80 0.45 0.57 0.00", "Ga 2.42 0.34 0.19 -0.01", "O -1.11 -1.40 -0.24 0.19", "O -0.34 2.12 -0.36 0.00", "O 2.49 0.47 -1.66 0.16", "O 1.25 0.42 1.68 0.00", "O -0.88 2.02 2.32 0.00", "O -0.89 -1.23 2.38 0.00", "Ga 2.43 -1.14 -2.72 0.00"]}, "spin_on_all_atoms_by_element": {"HSE06": {"Ga": -0.02, "In": -0.01, "O": 1.03}, "DD-PBE0": {"Ga": -0.02, "In": -0.01, "O": 1.03}, "r²SCAN": {"Ga": -0.02, "In": -0.01, "O": 1.03}, "PBEsol": {"Ga": -0.01, "In": 0.0, "O": 1.02}}, "isotopes": {"¹⁷O": {"I": "5/2", "γ/2π_MHz/T": -5.774, "Q_barn": -0.0256, "natural_abundance_percent": 0.038, "tests_on_radicals": {"with s-like spin": {"all_electron_a_in_HSE06_MHz": -275, "VASP's_error_percent": {"HSE06": 3, "r²SCAN": 15, "PBEsol": 6}}, "with pure p spin": {"all_electron_a_in_HSE06_MHz": -58.8, "VASP's_error_percent": {"HSE06": 5, "r²SCAN": 69, "PBEsol": 19}}, "VASP's_error_in_b_in_HSE06_percent": 2}}, "¹¹⁵In": {"I": "9/2", "γ/2π_MHz/T": 9.386, "Q_barn": 0.77, "natural_abundance_percent": 95.71, "tests_on_radicals": {"with s-like spin": {"all_electron_a_in_HSE06_MHz": 3007, "VASP's_error_percent": {"HSE06": -3, "r²SCAN": 0, "PBEsol": 1}}, "with pure p spin": {"all_electron_a_in_HSE06_MHz": -489, "VASP's_error_percent": {"HSE06": -3, "r²SCAN": 2, "PBEsol": -2}}, "VASP's_error_in_b_in_HSE06_percent": 0}}, "⁶⁹Ga": {"I": "3/2", "γ/2π_MHz/T": 10.248, "Q_barn": 0.171, "natural_abundance_percent": 60.108, "tests_on_radicals": {"with s-like spin": {"all_electron_a_in_HSE06_MHz": 1783, "VASP's_error_percent": {"HSE06": -1, "r²SCAN": -3, "PBEsol": 0}}, "with pure p spin": {"all_electron_a_in_HSE06_MHz": -310, "VASP's_error_percent": {"HSE06": 22, "r²SCAN": 31, "PBEsol": 5}}, "VASP's_error_in_b_in_HSE06_percent": -2}}}, "about_the_shells": "No symmetry was imposed on the runs. The approximate point group has those of the crystal's operations that keep the nearby atoms within 0.07 Å (0.2 Å in a flexible network, if its bonds match), and the main spins and their couplings within 15%, in HSE06 or on a mesh if one was run. Spins and tensors are averaged over it, since the supercell and its k-point often have less symmetry than the defect. Where they split like nuclei by more than that, the group found is too low. A shell is the nuclei of one element that lie about as far from the defect's middle and whose principal values match within about 5% of the largest, by symmetry or by chance. Its values are their mean, and its place, neighbours and axis are those of one of them. Only the defect's own atoms, those with the most spin and the most strongly coupled are given, and none that lies nearly as close to the defect's image in the next cell. The values are for one frozen structure, whose spin can be gathered on fewer atoms than ESR finds. A real centre that hops or tunnels between like distortions shows their average, and one on another of the host's sites may differ.", "approximate_point_group": "C1", "shells": [{"nucleus": "¹⁷O", "count": 1, "role": "the defect's own and the one with the most spin in HSE06", "place_Å": "0.72 -0.39 -0.80", "neighbours": "2 Ga at 2.02 to 2.10 Å, 2 O at 2.15 to 2.16 Å and 1 In at 2.29 Å", "spin_on_each_atom": {"HSE06": 0.67, "DD-PBE0": 0.678, "r²SCAN": 0.627, "PBEsol": 0.564}, "spin_in_its_sphere_in_HSE06": {"s": 0.01, "p": 0.591}, "isotropic_a_MHz": {"HSE06": -38.2, "DD-PBE0": -37.9, "r²SCAN": -80.2, "PBEsol": -24.0}, "core's_part_of_a_in_HSE06_MHz": 97.9, "axial_b_MHz": {"HSE06": -112, "DD-PBE0": -113, "r²SCAN": -106, "PBEsol": -92.7}, "principal_values_in_HSE06_MHz": [-262, 74.0, 73.2], "axis_of_b_in_HSE06": "0.70 0.51 -0.49", "quadrupole_coupling_eQVzz/h_MHz": {"HSE06": -9.9, "DD-PBE0": -10.1, "r²SCAN": -8.86, "PBEsol": -7.46}, "η_in_HSE06": 0.54}, {"nucleus": "¹¹⁵In", "count": 1, "role": "the defect's own", "place_Å": "-0.72 0.39 0.80", "from_the_nearest_atom_with_the_most_spin_Å": 2.29, "neighbours": "7 O at 2.10 to 2.29 Å", "spin_on_each_atom": {"HSE06": -0.007, "DD-PBE0": -0.007, "r²SCAN": -0.006, "PBEsol": -0.003}, "spin_in_its_sphere_in_HSE06": {"s": -0.006, "p": -0.006, "d": 0.001}, "isotropic_a_MHz": {"HSE06": -162, "DD-PBE0": -162, "r²SCAN": -149, "PBEsol": -115}, "axial_b_MHz": {"HSE06": -4.65, "DD-PBE0": -4.74, "r²SCAN": -4.01, "PBEsol": -2.69}, "principal_values_in_HSE06_MHz": [-171, -160, -155], "axis_of_b_in_HSE06": "-0.19 0.79 0.58", "quadrupole_coupling_eQVzz/h_MHz": {"HSE06": 133, "DD-PBE0": 134, "r²SCAN": 125, "PBEsol": 122}, "η_in_HSE06": 0.86}, {"nucleus": "¹⁷O", "count": 1, "place_Å": "2.49 0.47 -1.66", "from_the_nearest_atom_with_the_most_spin_Å": 2.15, "neighbours": "3 Ga at 1.86 to 1.92 Å", "spin_on_each_atom": {"HSE06": 0.165, "DD-PBE0": 0.162, "r²SCAN": 0.18, "PBEsol": 0.196}, "spin_in_its_sphere_in_HSE06": {"s": 0.008, "p": 0.147}, "isotropic_a_MHz": {"HSE06": -57.5, "DD-PBE0": -58.2, "r²SCAN": -62.6, "PBEsol": -47.6}, "core's_part_of_a_in_HSE06_MHz": 24.8, "axial_b_MHz": {"HSE06": -29.7, "DD-PBE0": -29.3, "r²SCAN": -31.8, "PBEsol": -32.9}, "principal_values_in_HSE06_MHz": [-117, -28.2, -27.4], "axis_of_b_in_HSE06": "0.89 0.27 -0.37", "quadrupole_coupling_eQVzz/h_MHz": {"HSE06": 3.9, "DD-PBE0": 3.93, "r²SCAN": 3.56, "PBEsol": 3.39}, "η_in_HSE06": 0.23}, {"nucleus": "¹⁷O", "count": 1, "place_Å": "-1.11 -1.40 -0.24", "from_the_nearest_atom_with_the_most_spin_Å": 2.16, "neighbours": "2 Ga at 1.85 to 1.86 Å and 1 In at 2.11 Å", "spin_on_each_atom": {"HSE06": 0.189, "DD-PBE0": 0.186, "r²SCAN": 0.204, "PBEsol": 0.219}, "spin_in_its_sphere_in_HSE06": {"s": 0.006, "p": 0.172}, "isotropic_a_MHz": {"HSE06": -41.4, "DD-PBE0": -42.2, "r²SCAN": -47.9, "PBEsol": -30.0}, "core's_part_of_a_in_HSE06_MHz": 29.4, "axial_b_MHz": {"HSE06": -34.7, "DD-PBE0": -34.2, "r²SCAN": -36.7, "PBEsol": -37.7}, "principal_values_in_HSE06_MHz": [-111, -6.76, -6.68], "axis_of_b_in_HSE06": "0.88 0.46 -0.12", "quadrupole_coupling_eQVzz/h_MHz": {"HSE06": -2.31, "DD-PBE0": -2.32, "r²SCAN": -2.16, "PBEsol": -2.16}, "η_in_HSE06": 0.41}, {"nucleus": "⁶⁹Ga", "count": 2, "place_Å": "2.42 0.34 0.19", "from_the_nearest_atom_with_the_most_spin_Å": 2.1, "neighbours": "5 O at 1.85 to 2.10 Å", "spin_on_each_atom": {"HSE06": -0.009, "DD-PBE0": -0.009, "r²SCAN": -0.009, "PBEsol": -0.006}, "spin_in_its_sphere_in_HSE06": {"s": -0.004, "p": -0.006}, "isotropic_a_MHz": {"HSE06": -78.1, "DD-PBE0": -78.9, "r²SCAN": -72.7, "PBEsol": -59.5}, "axial_b_MHz": {"HSE06": -1.62, "DD-PBE0": -1.67, "r²SCAN": -1.46, "PBEsol": -0.85}, "principal_values_in_HSE06_MHz": [-81.4, -77.5, -75.6], "axis_of_b_in_HSE06": "0.51 -0.26 0.82", "quadrupole_coupling_eQVzz/h_MHz": {"HSE06": -23.4, "DD-PBE0": -23.6, "r²SCAN": -22.7, "PBEsol": -22.1}, "η_in_HSE06": 0.7}, {"nucleus": "⁶⁹Ga", "count": 1, "place_Å": "-0.85 -2.78 0.97", "from_the_nearest_atom_with_the_most_spin_Å": 3.36, "neighbours": "6 O at 1.85 to 2.10 Å", "spin_on_each_atom": {"HSE06": -0.002, "DD-PBE0": -0.002, "r²SCAN": -0.002, "PBEsol": -0.001}, "spin_in_its_sphere_in_HSE06": {"s": -0.001, "p": -0.001, "d": 0.001}, "isotropic_a_MHz": {"HSE06": -26.8, "DD-PBE0": -26.6, "r²SCAN": -31.5, "PBEsol": -29.4}, "axial_b_MHz": {"HSE06": 0.51, "DD-PBE0": 0.49, "r²SCAN": 0.52, "PBEsol": 0.72}, "principal_values_in_HSE06_MHz": [-27.5, -27.1, -25.8], "axis_of_b_in_HSE06": "0.54 -0.54 0.64", "quadrupole_coupling_eQVzz/h_MHz": {"HSE06": -25.6, "DD-PBE0": -25.7, "r²SCAN": -24.7, "PBEsol": -24.2}, "η_in_HSE06": 0.11}, {"nucleus": "⁶⁹Ga", "count": 1, "place_Å": "2.43 -1.14 -2.72", "from_the_nearest_atom_with_the_most_spin_Å": 2.68, "neighbours": "6 O at 1.92 to 2.13 Å", "spin_on_each_atom": {"HSE06": -0.004, "DD-PBE0": -0.004, "r²SCAN": -0.003, "PBEsol": -0.003}, "spin_in_its_sphere_in_HSE06": {"s": -0.001, "p": -0.002, "d": -0.001}, "isotropic_a_MHz": {"HSE06": -19.6, "DD-PBE0": -19.5, "r²SCAN": -20.4, "PBEsol": -18.7}, "axial_b_MHz": {"HSE06": -0.46, "DD-PBE0": -0.47, "r²SCAN": -0.54, "PBEsol": -0.36}, "principal_values_in_HSE06_MHz": [-20.5, -19.3, -18.9], "axis_of_b_in_HSE06": "-0.03 0.85 0.52", "quadrupole_coupling_eQVzz/h_MHz": {"HSE06": 18.6, "DD-PBE0": 18.7, "r²SCAN": 18.2, "PBEsol": 18.0}, "η_in_HSE06": 0.55}, {"nucleus": "¹⁷O", "count": 1, "place_Å": "-2.81 -2.79 0.75", "from_the_nearest_atom_with_the_most_spin_Å": 4.54, "neighbours": "3 Ga at 1.80 to 1.97 Å", "spin_on_each_atom": {"HSE06": 0.015, "DD-PBE0": 0.014, "r²SCAN": 0.02, "PBEsol": 0.027}, "spin_in_its_sphere_in_HSE06": {"s": 0.001, "p": 0.013}, "isotropic_a_MHz": {"HSE06": -8.02, "DD-PBE0": -7.9, "r²SCAN": -10.4, "PBEsol": -10.6}, "core's_part_of_a_in_HSE06_MHz": 2.11, "axial_b_MHz": {"HSE06": -2.77, "DD-PBE0": -2.65, "r²SCAN": -3.67, "PBEsol": -4.64}, "principal_values_in_HSE06_MHz": [-13.6, -5.3, -5.19], "axis_of_b_in_HSE06": "0.62 0.54 -0.57", "quadrupole_coupling_eQVzz/h_MHz": {"HSE06": 6.4, "DD-PBE0": 6.4, "r²SCAN": 6.2, "PBEsol": 6.14}, "η_in_HSE06": 0.19}], "agreement_between_methods": {"about": "Each is against HSE06. The overlap is 1 − Σ|s − s′|/Σ(|s| + |s′|) over all atoms, and is 1 where their spins are the same. The counts and the mean are over the shells above that have a principal value of 5 MHz or more in HSE06, and the mean is of the changes' sizes, in the principal value whose axis lies nearest to that of HSE06's largest. DD-PBE0 has nearly HSE06's share of exact exchange in this host, so their agreement is little test.", "DD-PBE0": {"overlap_of_the_atoms'_spins": 0.99, "shells_with_the_same_sign_of_a": "8 of 8", "same_strongest_shell": true, "mean_change_in_the_largest_principal_value_percent": 1}, "r²SCAN": {"overlap_of_the_atoms'_spins": 0.96, "shells_with_the_same_sign_of_a": "8 of 8", "same_strongest_shell": true, "mean_change_in_the_largest_principal_value_percent": 12}, "PBEsol": {"overlap_of_the_atoms'_spins": 0.9, "shells_with_the_same_sign_of_a": "8 of 8", "same_strongest_shell": true, "mean_change_in_the_largest_principal_value_percent": 18}}, "host_crystal": {"space_group": "C2/m", "primitive_cell_Å": ["0.0000 3.0398 0.0000", "-1.3888 0.0000 5.6410", "6.1283 -1.5199 0.0022"], "supercell_matrix": [[-2, -2, -1], [-4, 1, 0], [1, -1, -2]], "nearest_image_Å": 12.6}, "run_times": ["a rough start in PBEsol or PBEsol+U, an HSE06 relaxation, and the couplings in HSE06 and then in the three other methods, in VASP (171 atoms): 7,809 s on 32 vCPUs (AMD EPYC)."]}